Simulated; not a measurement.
{"formula": "CrTe2", "space_group": "P-3m1", "property": "relaxed structure and ground state", "method": {"name": "r²SCAN", "program": "dft", "spin_orbit_shift_from": {"band gap": "r²SCAN+SOC", "formation energy": "r²SCAN+SOC"}, "in_general": "The crystal is relaxed with density functional theory in a plane-wave PAW code, using r²SCAN, a meta-GGA functional, with spin. DFT starts from a learned potential's guess (PET-MAD or PET-OMat) where that lies near the starting structure, and from the starting structure too where the guess goes far. A few collinear magnetic orders are tried wherever a moment survives, and the relaxation keeps the starting symmetry unless such an order lowers it. All this is at 0 K, for perfectly ordered crystals, without zero-point energy, spin–orbit coupling, a Hubbard U or long-range dispersion forces.", "caveats": ["In our tests r²SCAN made most magnetic metals' net moments too large, a few by over half. A weak moment can be several times too large, and even a large one may not be real.", "The ground state's runs didn't search the filling of the open d or f shell, so a state of lower energy, perhaps with a gap, may have been missed."]}, "notes": ["In our tests r²SCAN made most magnetic metals' net moments too large, a few by over half. A weak moment can be several times too large, and even a large one may not be real."], "caution": "Some of these results are doubtful; see the notes after them.", "structure": {"cell": {"a": 3.862, "c": 6.237}, "sites": [["Cr", "1a", 0, 0, 0], ["Te", "2d", "1/3", "2/3", 0.2464]], "relaxed_in": "r²SCAN", "starting_structure": "a calculated one from the Materials Project", "before_relaxation": {"space_group": "P-3m1", "cell": {"a": 3.863, "c": 6.2}, "sites": [["Cr", "1a", 0, 0, 0], ["Te", "2d", "1/3", "2/3", 0.2479]]}}, "values": {"volume_Å3_per_atom": 26.86, "density_g_per_cm3": 6.33, "formation_energy_eV_per_atom": -0.362, "cohesive_energy_eV_per_atom": 3.04, "band_gap_eV": 0.0, "formation_energy_with_spin_orbit_eV_per_atom": -0.365, "band_gap_with_spin_orbit_eV": 0.0, "magnetic_order": "ferromagnetic", "net_spin_moment_μB_per_formula_unit": 2.57, "largest_atomic_spin_moment_μB": 2.99}, "notes_on_the_results": {"notes": ["Relaxed CrTe₂: space group P-3m1, 3 atoms in the primitive cell, 26.86 Å³ per atom, 6.33 g/cm³", "Neighbours: Cr has 6 Te at 2.71 Å [CrTe₆ octahedron]. Te has 3 Cr at 2.71 Å. The shortest Cr–Cr distance is 3.86 Å.", "The strongest bonds, judged by their lengths, form layers, and the shortest contact between those is Te–Te at 3.87 Å.", "Formation energy: −0.362 eV per atom, from antiferromagnetic bcc Cr (space group Im-3m) and trigonal Te (space group P3_121).", "Magnetism: undecided, since the lowest states are too close to rank with confidence. One has opposed spins and no net moment, and the results here are for another, which is ferromagnetic, with a net moment of 2.57 μB per formula unit (μ₀M = 0.371 T). The moments within atomic spheres, whose radii are about 0.4 of each atom's shortest bond and so grow with it, are Cr 2.99, Te −0.20 μB.", "This is the lowest state found from eight collinear starts. On the structure relaxed from parallel spins, rougher runs with fewer k-points give the states these energies in meV per Cr, by the share of Cr–Cr pairs that are opposed: parallel, 0; none at 3.86 Å, all at 6.24 Å and none at 6.69 Å, +1.2; 1/3 at 3.86 Å, none at 6.24 Å and 2/3 at 6.69 Å, +56; 2/3 at 3.86 Å, none at 6.24 Å and 1/3 at 6.69 Å, +95. With each relaxed and with the full k-points, the best other state lies 1.9 meV per Cr higher. The list leaves out further states, from +96 up.", "Band gap (r²SCAN): none, so it is a metal. The density of states at the Fermi level, averaged over about 0.1 eV, is 0.45 per eV per atom. Its spin polarisation is 28%, in favour of the majority spin.", "In r²SCAN it is a metal with spin–orbit coupling and without it. The coupling hardly changes the density of states at the Fermi level.", "Spin moments in μB with the coupling (and without it, on the same k-mesh), given without their signs, and started from the ground state's own along c: Cr 3.00 (2.99), Te 0.20 (0.20), net 2.58 (2.55) per formula unit. Orbital moments aren't counted.", "In r²SCAN the coupling lowers the formation energy by 0.003 eV per atom, to −0.365."]}, "run_times": {"this_calculation": ["r²SCAN single point, 7 runs: from 4 s (3 atoms, 144 k-points, spin-polarised) to 10 s (6 atoms, 288 k-points, spin-polarised, light settings) on 4 vCPUs (AMD EPYC), summing to 43 s.", "r²SCAN single point, 3 runs (12 atoms, 144 k-points, spin-polarised, light settings): 7 to 10 s each on 16 vCPUs, summing to 25 s.", "r²SCAN relaxation (3 atoms, 576 k-points, spin-polarised, 7 steps): 18 s on 4 vCPUs (AMD EPYC).", "r²SCAN relaxation, 4 runs (spin-polarised): from 6 s (6 atoms, 300 k-points, 7 steps) to 29 s (6 atoms, 1,734 k-points, 6 steps) on 16 vCPUs (AMD EPYC), summing to 73 s.", "r²SCAN single point with band energies (3 atoms, 3,468 k-points, bands at 323 k-points, spin-polarised): 10 s on 16 vCPUs (AMD EPYC).", "r²SCAN single point with density of states (3 atoms, 2,025 k-points, spin-polarised): 6 s on 16 vCPUs (AMD EPYC).", "r²SCAN+SOC single point with density of states (3 atoms, 2,025 k-points): 45 s on 16 vCPUs (AMD EPYC).", "Together these used 46 vCPU-minutes."]}}